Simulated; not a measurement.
{"formula": "GeBr4", "space_group": "P2_1/c", "property": "electric field gradients and quadrupole couplings", "method": {"name": "r²SCAN+rVV10", "program": "dft", "known_error": "In our tests on 74 crystals, 83 quadrupole couplings of various elements lay typically 10% from the measured ones, and within 25% four times in five, though small ones can be far off."}, "notes": ["The gradients are for atoms at rest. Vzz is the tensor's principal value of largest size. A coupling is the size of eQVzz/h, for the isotope's tabulated quadrupole moment Q (Stone, IAEA, INDC(NDS)-0833, 2021). A site's number counts its element's sites in the structure's order.", "The remaining notes are on the crystal's structure and ground state.", "In a crystal of molecules, the gap in r²SCAN+rVV10 was typically 35 to 45% narrower than by G₀W₀ in our tests."], "values": {"sites": {"Ge": {"Vzz_1e21_V_per_m2": -0.195, "asymmetry": 0.66, "isotope": "73Ge", "quadrupole_coupling_size_MHz": 0.923, "highest_NQR_line_MHz": 0.148}, "Br1": {"Vzz_1e21_V_per_m2": 58.8, "asymmetry": 0.03, "Vzz_axis": "towards a neighbouring Ge", "isotope": "79Br", "quadrupole_coupling_size_MHz": 439, "highest_NQR_line_MHz": 220}, "Br2": {"Vzz_1e21_V_per_m2": 58.9, "asymmetry": 0.03, "Vzz_axis": "towards a neighbouring Ge", "isotope": "79Br", "quadrupole_coupling_size_MHz": 440, "highest_NQR_line_MHz": 220}, "Br3": {"Vzz_1e21_V_per_m2": 58.5, "asymmetry": 0.01, "Vzz_axis": "towards a neighbouring Ge", "isotope": "79Br", "quadrupole_coupling_size_MHz": 437, "highest_NQR_line_MHz": 218}, "Br4": {"Vzz_1e21_V_per_m2": 58.1, "asymmetry": 0.01, "Vzz_axis": "towards a neighbouring Ge", "isotope": "79Br", "quadrupole_coupling_size_MHz": 433, "highest_NQR_line_MHz": 217}}}, "structure": {"cell": {"a": 10.042, "b": 6.699, "c": 10.157, "beta": 102.04}, "sites": [["Ge", "4e", 0.248, 0.0759, 0.364], ["Br", "4e", 0.0651, 0.072, 0.1876], ["Br", "4e", 0.1931, 0.5861, 0.0428], ["Br", "4e", 0.3089, 0.1023, 0.9216], ["Br", "4e", 0.4271, 0.5831, 0.8033]], "relaxed_in": "r²SCAN+rVV10", "starting_structure": "a measured one from the Crystallography Open Database"}, "ground_state": {"method": "r²SCAN+rVV10", "program": "dft", "energy_above_hull_meV_per_atom": 0, "magnetic_order": "none"}, "notes_on_the_results": {"notes": ["By Löwdin's projections, Br1's p orbital along the axis of Vzz holds 1.40 electrons, and the two across it 1.92 each on average; Br2's p orbital along the axis of Vzz holds 1.40 electrons, and the two across it 1.92 each on average; Br3's p orbital along the axis of Vzz holds 1.40 electrons, and the two across it 1.92 each on average. These counts move charge from anions to cations, so they compare only between sites with like neighbours, and to about 0.03 electron. In our tests such counts followed large changes of a gradient, but not always those of about 10%."]}, "run_times": {"this_property": ["r²SCAN+rVV10 single point with electric field gradients (20 atoms, 54 k-points): 12 s on 16 vCPUs (AMD EPYC).", "r²SCAN+rVV10 single point (20 atoms, 54 k-points): 16 s on 16 vCPUs (AMD EPYC).", "Together these used 7.5 vCPU-minutes."]}}